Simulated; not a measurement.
{"formula": "La3Ir2In4", "space_group": "P-6", "property": "optical response and colour of a metal", "method": {"name": "r²SCAN", "program": "dft", "known_error": "In our tests on 21 metals, its reflectance near 633 nm missed the measured one by 4 percentage points in the median, but by 19 to 28 in copper, TiN and AuAl₂, and in an earlier test by 38 in VN."}, "notes": ["The spectrum is that of independent particles, without local fields or spin–orbit coupling. The free electrons' damping isn't calculated, but taken as 0.1 eV. The transitions between bands are smeared by 0.1 eV, and their lifetimes, which would smooth peaks and dips, are left out.", "A reflectance is a flat surface's at normal incidence, and the colour is that of its mirror reflection in daylight. They and ε are means over polarisations. The film is free-standing and has that mean ε, and the sunlight is AM1.5G. The sphere is far smaller than the wavelength, and a value for a range is a mean over photon energy.", "r²SCAN misplaces the f levels of La, so the transitions from or to them are unreliable.", "The lowest plasmon is taken as the first energy at which ε₁ rises through zero with an ε₂ under 2, or under 5 if that zero is sharp. The strongest peak of energy loss can lie far higher. Over 8 eV ε₁ often grazes zero, so the plasmon can be many eV wide, and another zero could have counted. Its energy hasn't been tested against measurement."], "structure": {"cell": {"a": 7.912, "c": 4.144}, "sites": [["La", "3j", 0.0323, 0.4195, 0], ["Ir", "1a", 0, 0, 0], ["Ir", "1d", "1/3", "2/3", 0.5], ["In", "1f", "2/3", "1/3", 0.5], ["In", "3k", -0.0008, 0.7587, 0.5]], "relaxed_in": "r²SCAN", "starting_structure": "a guess, made by putting other elements into another crystal's structure, and relaxing or resizing it with learned potentials"}, "values": {"unscreened_plasma_energy_of_free_electrons_eV": 2.77, "least_unscreened_plasma_energy_over_polarisations_eV": 2.23, "polarisation_of_plasmon_and_onset": "along c", "lowest_plasmon_eV": 12.7, "interband_onset_eV": null, "reflectance_percent": {"450 nm": 52, "550 nm": 55, "633 nm": 54, "650 nm": 54}, "permittivity_at_633_nm": {"ε1": 4.3, "ε2": 25}, "interband_ε2": {"0.5 eV": 70, "0.75 eV": 42, "1 eV": 24, "1.25 eV": 22, "1.5 eV": 19, "2 eV": 24, "3 eV": 12, "5 eV": 7.9}, "colour_CIELAB": {"L*": 79, "a*": -1, "b*": 3, "C*": 3}, "sunlight_absorbed_by_an_opaque_piece_percent": 45, "daylight_through_a_10_nm_film_percent": 21, "width_of_hyperbolic_range_eV": 0.0, "absorption_of_a_small_sphere_in_water_um2_per_um3": {"400 to 700 nm": 15, "700 to 1350 nm": 5.6}, "mean_interband_ε2_from_800_to_2500_nm": 32}, "ground_state": {"method": "r²SCAN", "program": "dft", "energy_above_hull_meV_per_atom": 1, "magnetic_order": "none"}, "notes_on_the_results": {"notes": ["The free electrons' plasma energy is 2.77 eV (2.2 across c and 3.6 along c). The plasmon is given for light polarised along c, where the crystal conducts best. That polarisation's ε₁ first rises through zero at 1.03 eV, but with an ε₂ of 22 that is too damped to count as a plasmon. The lowest zero that is sharp, or has little loss, is the plasmon at 12.70 eV.", "Up to 8 eV, the mean ε₂ of the transitions between bands has a local peak of 25 at 1.9 eV. For light polarised along c, the ε₂ of the transitions between bands is already over 1 at 0.3 eV, the lowest energy that is looked at, so no onset is given. A clear window, in which it stays under 1 just above the plasmon, is looked for only where the plasmon lies under 5 eV.", "The absorption of a small sphere of it in water has no strong, clear peak between 0.5 and 5 eV, but rises to 68 μm² per μm³ by 5 eV. The sphere's plasmon needs ε₁ near −3.5 and a small ε₂.", "From 3.53 eV to 3.96 eV, ε₁ is negative for one polarisation and positive for another, and that is the widest of several such stretches. But to count as hyperbolic it has to be larger in size than ε₂ in both, and no such range is 0.05 eV wide. Within that stretch it comes nearest at 3.68 eV, where ε is −0.74 + 13i across c and 2.1 + 11i along c."]}, "run_times": {"this_property": ["r²SCAN single point with independent-particle optics (9 atoms, 396 k-points, 170 bands, k·p interpolation between the k-points): 2.5 min on 4 vCPUs (AMD EPYC)."]}}